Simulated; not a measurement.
{"formula": "MgRh2Ga4", "space_group": "P4_2/mnm", "property": "orbital make-up of the electronic states", "method": {"name": "r²SCAN, with Löwdin's projections of the states", "program": "our DFT code", "known_error": "In our tests on 61 crystals, our DFT code and VASP agreed within 0.05 eV on a centre and 1 point on a share nine times in ten, but another choice of orbitals often changes a share by 10 to 60% of itself, and typically moves a centre by 0.1 eV, or by 0.3 for an early metal's d and 0.7 for a metal's p."}, "notes": ["Our DFT code projects the states on free atoms' orbitals, made orthogonal by Löwdin's method, and our own script averages over energy, so counts and shares are approximate.", "A shell's centre is the mean energy of the middle 80% of its filled states, over all its element's atoms, and its marks are the means around their 10% and 90% points. Its count includes its share of the bonds, so a formally empty shell has one too.", "Energies are from the Fermi level, and states are counted down to −12 eV, or −17 for Ga 4s and Ga 4p. A shell may have gaps between its marks, so its centre is a mean and needn't be a level. Weight in a distant band can pull a mark far out, and the centre too.", "Densities of states are of both spins, and are converged to about 5%, except beside narrow peaks and in dips. Those at the Fermi level are averaged over about 0.1 eV, so beside a steep edge they take in its tail.", "The rest of the states lies in shells that aren't named, such as most elements' outer s, or in no orbital, as between the atoms. Most metals' empty p shells aren't projected on, so their neighbours' counts and shares take in part of that weight."], "structure": {"cell": {"a": 8.71, "c": 2.944}, "sites": [["Mg", "2a", 0, 0, 0], ["Rh", "4f", 0.3079, 0.3079, 0], ["Ga", "8i", 0.1934, 0.5695, 0]], "relaxed_in": "r²SCAN", "starting_structure": "a calculated one from the Alexandria database"}, "values": {"filled_shells": {"Rh 4d": {"electrons_per_atom": 8.5, "centre_eV": -2.89, "lower_mark_eV": -4.9, "upper_mark_eV": -1.4}, "Ga 4s": {"electrons_per_atom": 1.1, "centre_eV": -6.45, "lower_mark_eV": -9.8, "upper_mark_eV": -1.8}, "Ga 4p": {"electrons_per_atom": 2.1, "centre_eV": -3.92, "lower_mark_eV": -8.4, "upper_mark_eV": -0.7}}, "states_at_the_fermi_level_per_eV_per_atom": 0.33, "mean_states_per_eV_per_atom_in_ranges_from_the_fermi_level": {"−1.5 to 0 eV": 0.41, "−0.3 to 0 eV": 0.33, "0 to 0.3 eV": 0.41, "0 to 1.5 eV": 0.28}, "shares_at_the_fermi_level_percent": {"Ga 4p": 50, "Rh 4d": 31, "Ga 4s": 10, "the rest": 9}, "states_at_the_fermi_level_per_eV_per_atom_of_its_element": {"Rh 4d": 0.36, "Ga 4s": 0.057, "Ga 4p": 0.29}}, "ground_state": {"method": "r²SCAN", "program": "our DFT code", "energy_above_hull_meV_per_atom": 93, "magnetic_order": "none"}, "notes_on_the_results": {"notes": ["Within 1.5 eV of the Fermi level the density of states, per eV and atom and averaged over about 0.1 eV, is highest (0.64) at the lower end of that range. Within 1.5 eV of the Fermi level it is lowest (0.10) at +1.30 eV."]}, "run_times": {"this_property": ["Our DFT code, r²SCAN single point with density of states (14 atoms, 192 k-points, 1,408-point k-mesh for the density of states): 18 s on 16 vCPUs (AMD EPYC)."]}}